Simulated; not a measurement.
{"formula": "C16H19OP", "space_group": "Pc", "property": "spin–orbit splittings at the band edges", "method": {"name": "r²SCAN with spin–orbit coupling", "program": "dft", "known_error": "In our tests on 11 semiconductors with no atom heavier than tellurium, r²SCAN's split-off energies were typically 5% under the measured ones (in Carrier and Wei, arXiv:cond-mat/0403409), while its gaps are usually too narrow, and its spin splittings have had only one test against measurement (Sakano et al., arXiv:1205.3005)."}, "notes": ["The bands, and so the gap, were made self-consistent with spin–orbit coupling, with no atom moved.", "Coordinates of k are in the reciprocal axes of the conventional cell.", "The remaining notes are on the crystal's structure and ground state.", "In a crystal of molecules, the gap in r²SCAN+rVV10 was typically 35 to 45% narrower than by G₀W₀ in our tests."], "structure": {"cell": {"a": 7.93, "b": 5.897, "c": 15.984, "beta": 116.26}, "sites": [["C", "2a", 0, 0.004, 0], ["C", "2a", 0.0226, 0.4172, 0.7331], ["C", "2a", 0.0463, 0.3267, 0.233], ["C", "2a", 0.0991, 0.3875, 0.9946], ["C", "2a", 0.1742, 0.0425, 0.5737], ["C", "2a", 0.2716, 0.3436, 0.0701], ["C", "2a", 0.3116, 0.126, 0.1086], ["C", "2a", 0.459, 0.0219, 0.4338], ["C", "2a", 0.4717, 0.03, 0.8521], ["C", "2a", 0.5123, 0.2356, 0.474], ["C", "2a", 0.533, 0.1331, 0.3084], ["C", "2a", 0.5727, 0.3989, 0.4304], ["C", "2a", 0.5807, 0.3499, 0.347], ["C", "2a", 0.7051, 0.2283, 0.1847], ["C", "2a", 0.9085, 0.1944, 0.2574], ["C", "2a", 0.9638, 0.2178, 0.959], ["H", "2a", 0.0304, 0.2707, 0.1646], ["H", "2a", 0.0399, 0.3583, 0.8013], ["H", "2a", 0.0713, 0.4456, 0.4629], ["H", "2a", 0.128, 0.3308, 0.7181], ["H", "2a", 0.1891, 0.2816, 0.2831], ["H", "2a", 0.2055, 0.2104, 0.6042], ["H", "2a", 0.3745, 0.4785, 0.0984], ["H", "2a", 0.4072, 0.1043, 0.9661], ["H", "2a", 0.4336, 0.1973, 0.8214], ["H", "2a", 0.5087, 0.2725, 0.5397], ["H", "2a", 0.6149, 0.4349, 0.9618], ["H", "2a", 0.6229, 0.4802, 0.312], ["H", "2a", 0.6618, 0.4053, 0.183], ["H", "2a", 0.6913, 0.187, 0.115], ["H", "2a", 0.831, 0.2504, 0.8988], ["H", "2a", 0.8843, 0.3605, 0.6814], ["H", "2a", 0.9235, 0.2476, 0.326], ["H", "2a", 0.8929, 0.1267, 0.4738], ["H", "2a", 0.9434, 0.014, 0.2631], ["P", "2a", 0.5381, 0.0484, 0.201], ["O", "2a", 0.5718, 0.2014, 0.7007]], "relaxed_in": "r²SCAN+rVV10", "starting_structure": "a measured one from the Crystallography Open Database"}, "values": {"r²SCAN_gap_without_the_coupling_eV": 4.21, "r²SCAN_gap_with_the_coupling_eV": 4.21, "valence_top_at": "zone-boundary point k = (0, 0.5, 0)", "conduction_bottom_at": "Γ", "valence_spin_splitting_meV": 0, "valence_spin_splitting_coefficient_α_eV_Å": "under 0.05", "conduction_spin_splitting_meV": 0, "conduction_spin_splitting_coefficient_α_eV_Å": "under 0.05"}, "ground_state": {"method": "r²SCAN+rVV10", "program": "dft", "energy_above_hull_meV_per_atom": 111, "magnetic_order": "none"}, "notes_on_the_results": {"notes": ["Without the coupling, neither edge is a threefold level that lies clear of the other bands, so no split-off energy is given.", "Spins at the valence edge: the band's two branches lie within 1 meV of each other. Near the zone-boundary point k = (0, 0.5, 0) they have no splitting that is linear in k, or one with a coefficient under 0.05 eV Å. The fit gives about 0.009, which is too small to be resolved here.", "Spins at the conduction edge: the band's two branches lie within 1 meV of each other. Near Γ they have no splitting that is linear in k, or one with a coefficient under 0.05 eV Å.", "The remaining notes are on the crystal's structure and ground state.", "Its volume ends 5% smaller than in the measured structure from which it began. The calculation leaves out thermal and zero-point expansion."]}, "run_times": {"this_property": ["r²SCAN single point, 2 runs (74 atoms): 16 s (60 k-points) and 18 s (18 k-points) on 16 vCPUs.", "r²SCAN single point with band energies, 2 runs (74 atoms, 18 k-points): 18 s (bands at 29 k-points) and 33 s (bands at 44 k-points) on 16 vCPUs.", "r²SCAN+SOC single point with band energies (74 atoms, 18 k-points, with a search for the band edges over many further k-points): 4.2 min on 16 vCPUs (Intel Xeon).", "Together these used 90 vCPU-minutes."]}}